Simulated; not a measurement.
{"formula": "Ta5GeB2", "space_group": "I4/mcm", "property": "orbital make-up of the electronic states", "method": {"name": "r²SCAN, with Löwdin's projections of the states", "program": "our DFT code", "known_error": "In our tests on 61 crystals, our DFT code and VASP agreed within 0.05 eV on a centre and 1 point on a share nine times in ten, but another choice of orbitals often changes a share by 10 to 60% of itself, and typically moves a centre by 0.1 eV, or by 0.3 for an early metal's d and 0.7 for a metal's p."}, "notes": ["Our DFT code projects the states on free atoms' orbitals, made orthogonal by Löwdin's method, and our own script averages over energy, so counts and shares are approximate.", "A shell's centre is the mean energy of the middle 80% of its filled states, over all its element's atoms, and its marks are the means around their 10% and 90% points. Its count includes its share of the bonds, so a formally empty shell has one too.", "Energies are from the Fermi level, and states are counted down to −17 eV. A shell may have gaps between its marks, so its centre is a mean and needn't be a level. Weight in a distant band can pull a mark far out, and the centre too.", "Densities of states are of both spins, and are converged to about 5%, except beside narrow peaks and in dips. Those at the Fermi level are averaged over about 0.1 eV, so beside a steep edge they take in its tail.", "The rest of the states lies in shells that aren't named, such as most elements' outer s, or in no orbital, as between the atoms. Most metals' empty p shells aren't projected on, so their neighbours' counts and shares take in part of that weight.", "These states are calculated without spin–orbit coupling, which would split Ta 5d."], "structure": {"cell": {"a": 6.248, "c": 11.614}, "sites": [["Ta", "4c", 0, 0, 0], ["Ta", "16l", 0.166, 0.666, 0.1373], ["Ge", "4a", 0, 0, 0.25], ["B", "8h", 0.3803, 0.8803, 0]], "relaxed_in": "r²SCAN", "starting_structure": "a calculated one from the Materials Project"}, "values": {"filled_shells": {"Ta 5d": {"electrons_per_atom": 4.0, "centre_eV": -2.4, "lower_mark_eV": -6.3, "upper_mark_eV": -0.6}, "Ge 4s": {"electrons_per_atom": 1.2, "centre_eV": -9.84, "lower_mark_eV": -10.9, "upper_mark_eV": -5.9}, "Ge 4p": {"electrons_per_atom": 3.0, "centre_eV": -3.8, "lower_mark_eV": -6.0, "upper_mark_eV": -1.9}, "B 2p": {"electrons_per_atom": 2.6, "centre_eV": -3.5, "lower_mark_eV": -6.7, "upper_mark_eV": -1.4}}, "states_at_the_fermi_level_per_eV_per_atom": 0.3, "mean_states_per_eV_per_atom_in_ranges_from_the_fermi_level": {"−1.5 to 0 eV": 0.72, "−0.3 to 0 eV": 0.4, "0 to 0.3 eV": 0.23, "0 to 1.5 eV": 0.26}, "shares_at_the_fermi_level_percent": {"Ta 5d": 86, "B 2p": 6, "Ge 4p": 2, "the rest": 6}, "states_at_the_fermi_level_per_eV_per_atom_of_its_element": {"Ta 5d": 0.42, "Ge 4s": 0.012, "Ge 4p": 0.046, "B 2p": 0.069}}, "ground_state": {"method": "r²SCAN", "program": "our DFT code", "energy_above_hull_meV_per_atom": 0, "magnetic_order": "none"}, "notes_on_the_results": {"notes": ["Within 1.5 eV of the Fermi level the density of states, per eV and atom and averaged over about 0.1 eV, is highest (1.10) at −1.35 eV. It stays above half of that from −1.98 to −0.58 eV. Within 1.5 eV of the Fermi level it is lowest (0.12) at +0.45 eV."]}, "run_times": {"this_property": ["Our DFT code, r²SCAN single point with density of states (16 atoms, 7×7×7 k-mesh, 12×12×12 k-mesh for the density of states): 27 s on 16 vCPUs (AMD EPYC)."]}}